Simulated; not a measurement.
{"formula": "YScCo2Ga", "space_group": "Imm2", "property": "relaxed structure and formation energy", "method": {"name": "r²SCAN", "program": "dft", "known_error": "On magnetic metals in our tests, it missed measured formation enthalpies by 0.08 eV per atom and volumes by 2% on average. Its competing phases and elements may have used any of our builds. Put on one zero, their energies agreed within 0.13 meV per atom in nine of ten, but about one magnetic run in fifty ended in another state."}, "notes": ["A learned potential took the relaxation's first steps, and DFT finished it. No distortion of lower symmetry was looked for, except any that an order of spins or orbitals brings, so the crystal may be unstable against one.", "The hull is built from a list of measured and predicted phases of these elements, in the same method. Most of those were relaxed by a learned potential and then loosely by DFT, which in a few left the potential's cell as it was.", "In our tests the cohesive energies of 22 transition metals missed by 0.4 eV per atom on average, and a compound carries its elements' errors in proportion.", "The states at the Fermi level are averaged over about 0.1 eV.", "Our list of phases has no other structure of this formula, so none was compared.", "r²SCAN puts the magnetic metals Cr, Fe and Co too low in energy beside many of their compounds, so one that has been made can seem unstable, most of all where that element is among its competing phases. In our tests, the formation energies of CoSb, Co₂P, Zr₂Co, HfCo₂, FeGe, FeSi and Cr₃Si lay about 0.1 to 0.2 eV per atom above measured ones, but those of Pt's alloys with Cr or Fe (CrPt₃, FePt, FePt₃ and Fe₃Pt) lay about as far below.", "r²SCAN can give a metal moments that are too large, or that the real one lacks, and can choose the wrong order."], "structure": {"cell": {"a": 4.078, "b": 5.2, "c": 8.08}, "sites": [["Y", "2a", 0, 0, 0], ["Sc", "2a", 0, 0, 0.4105], ["Co", "4d", 0, 0.2827, 0.7079], ["Ga", "2b", 0, 0.5, 0.2043]], "relaxed_in": "r²SCAN", "before_relaxation": {"source": "a calculated one from the Open Quantum Materials Database", "space_group": "Imm2", "cell": {"a": 3.996, "b": 5.331, "c": 8.013}, "sites": [["Y", "2a", 0, 0, 0], ["Sc", "2a", 0, 0, 0.4118], ["Co", "4d", 0, 0.2807, 0.7085], ["Ga", "2b", 0, 0.5, 0.203]]}}, "values": {"formation_energy_eV_per_atom": -0.334, "energy_above_hull_meV_per_atom": 137, "cohesive_energy_eV_per_atom": 4.42, "band_gap_eV": 0.0, "states_at_fermi_level_per_eV_per_atom": 0.71, "unenhanced_sommerfeld_coefficient_mJ_per_K2_per_mol_of_atoms": 1.68, "density_g_per_cm3": 6.23, "volume_Å3_per_atom": 17.13, "magnetic_order": "antiferromagnetic", "kind_of_order_is_decided_in_this_method": true, "net_moment_μB_per_formula_unit": 0.0, "dimensions_of_bonding": 3, "is_polar": true, "nearest_neighbours_Å": {"Co–Co": 2.26, "Co–Ga": 2.51, "Y–Co": 2.78, "Sc–Co": 2.82}, "neighbours": {"Y": "6 Co (2 at 2.78 and 4 at 2.87 Å), 4 Ga (2 at 3.08 and 2 at 3.14 Å) and 5 Sc (1 at 3.32 and 4 at 3.38 Å)", "Sc": "6 Co (2 at 2.82 and 4 at 2.85 Å), 4 Ga (2 at 3.09 and 2 at 3.13 Å) and 5 Y (1 at 3.32 and 4 at 3.38 Å)", "Co": "1 Co at 2.26 Å, 2 Ga at 2.51 Å, 3 Y (1 at 2.78 and 2 at 2.87 Å) and 3 Sc (1 at 2.82 and 2 at 2.85 Å)", "Ga": "4 Co at 2.51 Å, 4 Y (2 at 3.08 and 2 at 3.14 Å) and 4 Sc (2 at 3.09 and 2 at 3.13 Å) [distorted icosahedron]"}, "lowest_mixture_of_other_formulas": [{"formula": "ScCo2", "space_group": "Fd-3m", "share_of_atoms": 0.6, "formation_energy_eV_per_atom": -0.275, "structure_is_from": "the Materials Project"}, {"formula": "YGa", "space_group": "Cmcm", "share_of_atoms": 0.4, "formation_energy_eV_per_atom": -0.764, "structure_is_from": "the Materials Project"}], "energy_above_that_mixture_meV_per_atom": 137}, "notes_on_the_results": {"notes": ["The formation energy is relative to hcp Y (ferromagnetic in r²SCAN, unlike the real metal; the moments lower that metal by about 40 meV per Y atom), hcp Sc (ferromagnetic in r²SCAN, unlike the real metal; the moments lower that metal by about 40 meV per Sc atom), ferromagnetic fcc Co (lower in r²SCAN than its usual form) and α-Ga."]}, "run_times": {"relaxation_and_ground_state": ["The learned potential PET-OMat, first guess at the structure, which DFT may not use (5 atoms): 7 s on 4 vCPUs (AMD EPYC).", "r²SCAN single point, 7 runs: from 10 s (5 atoms, 432 k-points, light settings) to 43 s (5 atoms, 1,152 k-points, spin-polarised) on 4 vCPUs (AMD EPYC), summing to 2.7 min.", "r²SCAN single point, 8 runs (spin-polarised): from 11 s (10 atoms, 216 k-points, light settings) to 48 s (10 atoms, 576 k-points) on 16 vCPUs (AMD EPYC), summing to 2.9 min.", "r²SCAN relaxation, 2 runs (576 k-points, spin-polarised, 6 steps): 19 s (5 atoms) and 95 s (10 atoms) on 16 vCPUs (AMD EPYC).", "r²SCAN single point, 2 runs (spin-polarised, light settings): 65 s (10 atoms, 216 k-points) and 3.9 min (5 atoms, 432 k-points) on 4 vCPUs (AMD EPYC).", "r²SCAN single point with band energies (10 atoms, 576 k-points, bands at 385 k-points, spin-polarised): 80 s on 16 vCPUs (AMD EPYC).", "Together these used 2.1 vCPU-hours."]}}